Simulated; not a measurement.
{"reaction": "BPhCl2 → BCl2 + Ph", "what": "Loss of Ph from dichloro(phenyl)borane as a radical, in the gas", "ligands": {"Ph": "phenyl"}, "about": "Each species is calculated as one uncharged molecule in vacuum, in its lowest form found, whatever its form in a real solid, liquid or vapour. Molecules are chosen to fill series, and some have never been made.", "series": ["Loss of Ph from MPhCl2 as a radical, in the gas", "Loss of X from BCl2X as a radical, in the gas", "Loss of Ph from BPhZ2 as a radical, in the gas"], "method": {"program": "The DFT code, in Gaussian basis sets, with all electrons and scalar relativity (X2C).", "structures": "Shapes, conformers and spins were searched with the learned potential OrbMol-v2. The lowest few of each spin were then relaxed in PBE0-D3(BJ), which also gave the harmonic vibrations. That used x2c-TZVPPall on C and H, and the energies' basis on other atoms.", "energies": "Single points on those structures, each with a search for lower electronic states, in x2c-TZVPPall (quadruple zeta from K on) with added diffuse functions, and with no counterpoise correction. Open shells are unrestricted, and so is a singlet where that lowers it. Each species has the spin that is lowest in ωB97M-V, which is the main method. ωB97M(2) is a double hybrid.", "CCSD(T)": "On restricted Hartree–Fock orbitals, in x2c-TZVPPall, plus MP2's change on going to x2c-QZVPPall with added diffuse functions. Hf to Hg instead have cc-pwCVTZ-PP and cc-pwCVQZ-PP, with core potentials. The valence is correlated, with any shells just under it, and the rest is frozen. It isn't extrapolated to a complete basis.", "thermal_terms": "An ideal gas at 1 bar, of rigid rotors with PBE0-D3(BJ)'s unscaled harmonic vibrations. The entropy of modes under about 100 cm⁻¹ is damped by Grimme's formula. Only one conformer counts, so entropies and free energies of floppy molecules are rough. All the methods share these terms, and the spin–orbit shift.", "charges_and_bond_orders": "Intrinsic charges and spin populations come from the DFT code's own form of intrinsic atomic orbitals, and bond orders are Wiberg–Mayer indices in similar orbitals.", "spin_orbit_coupling": "Only degenerate radicals' first-order lowering is counted, from their PBE0 orbitals, or for a free atom from the DFT code's built-in PBE atom."}, "check_against_measurements": "This reaction counts as unchecked, as the check had too few cases like it. On 36 measured main-group bond enthalpies (nearly all to H, halogens or alkyls, and none of them to Ga or In), ωB97M-V is off by a mean of 10 kJ/mol (3.1%), and passes the marks that were set beforehand.", "check_of_the_search": "Of 139 random reactions that were searched again, with 2.5 times the effort and other random starts, 0 of 263 species and 2 of 32 saddles came out over 4 kJ/mol lower. The largest fall in a barrier was 41 kJ/mol (13%). The reaction enthalpies moved by a mean of 0.1 kJ/mol (0.04%). That leaves out 1 whose repeat hadn't ended.", "products_less_reactants": {"enthalpy_at_298_K_kJ_per_mol": {"ωB97M-V": 506.7, "PBE0-D3(BJ)": 485.4, "r²SCAN-D4": 461.3, "ωB97M(2)": 507.3, "CCSD(T)": 496.1}, "agreement": "The 5 values agree on its sign. They span 46 kJ/mol, or 9% of ωB97M-V's.", "its_parts_kJ_per_mol": {"ωB97M-V electronic energy": 519.8, "spin–orbit shift": 0.0, "PBE0-D3(BJ) zero-point energy": -15.2, "heating to 298 K": 2.1}, "PBE0-D3(BJ)_entropy_at_298_K_J_per_mol_K": 189, "ωB97M-V_Gibbs_energy_at_1_bar_kJ_per_mol": {"298 K": 450, "500 K": 411, "700 K": 372}, "D3(BJ)_dispersion's_part_of_PBE0's_value_kJ_per_mol": 12.3}, "the_broken_bond_in_PBE0-D3(BJ)": {"ligand": "Ph", "distances_Å": {"B–C": 1.54}, "bond_order": 1.05, "relaxed_force_constant_N_per_m": 420, "ligand's_intrinsic_charge_e": -0.05, "ligand's_Bader_charge_e": -0.62, "electronic_energy_to_part_the_unrelaxed_fragments_kJ_per_mol": 519, "their_relaxation_afterwards_kJ_per_mol": {"the rest": -7, "the ligand": -14}}, "ceilings_on_the_rate": {"method": "A rough ceiling, as no path was searched: the equilibrium constant, times the rate at which the two products would rejoin if every collision of hard spheres 5 Å across did so, and at most kT/h. A barrier to rejoining, a change of spin or the need to line up makes the real rate lower, perhaps by powers of ten. It's the forward rate alone, in the high-pressure limit, so a small molecule at a reactor's pressure can be far slower, and a surface far faster. The rates aren't checked against measurements, and an error of 10 kJ/mol changes one 8-fold at 300 °C. The methods share their entropies, whose error can be tenfold too, and isn't in the spread.", "200 °C": {"log10_of_the_rate_per_s": {"ωB97M-V": -36.2, "PBE0-D3(BJ)": -33.8, "r²SCAN-D4": -31.2, "ωB97M(2)": -36.2, "CCSD(T)": -35.0}, "spread_across_methods_in_powers_of_ten": 5.1, "in_ωB97M-V": {"set_by": "the products' parting", "ΔH_kJ_per_mol": 506, "log10_of_the_prefactor_of_exp(−ΔH/RT)_per_s": 19.6}}, "300 °C": {"log10_of_the_rate_per_s": {"ωB97M-V": -26.4, "PBE0-D3(BJ)": -24.5, "r²SCAN-D4": -22.3, "ωB97M(2)": -26.5, "CCSD(T)": -25.5}, "spread_across_methods_in_powers_of_ten": 4.2, "in_ωB97M-V": {"set_by": "the products' parting", "ΔH_kJ_per_mol": 505, "log10_of_the_prefactor_of_exp(−ΔH/RT)_per_s": 19.6}}, "400 °C": {"log10_of_the_rate_per_s": {"ωB97M-V": -19.6, "PBE0-D3(BJ)": -17.9, "r²SCAN-D4": -16.1, "ωB97M(2)": -19.6, "CCSD(T)": -18.8}, "spread_across_methods_in_powers_of_ten": 3.6, "in_ωB97M-V": {"set_by": "the products' parting", "ΔH_kJ_per_mol": 504, "log10_of_the_prefactor_of_exp(−ΔH/RT)_per_s": 19.5}}}, "species": [{"species": "BPhCl2", "name": "dichloro(phenyl)borane", "formula": "C6H5BCl2", "spin": "singlet", "starts_relaxed": {"by the learned potential": 24, "by DFT, until clearly higher": 1}, "in_PBE0-D3(BJ)": {"bonds_to_the_centre": [{"ligand": "Ph", "count": 1, "distances_Å": {"B–C": 1.54}, "bond_order": 1.05, "relaxed_force_constant_N_per_m": 420, "ligand's_intrinsic_charge_e": -0.05}, {"ligand": "Cl", "count": 2, "distances_Å": {"B–Cl": 1.753}, "bond_order": 1.19, "relaxed_force_constant_N_per_m": 336, "ligand's_intrinsic_charge_e": -0.07}], "angles_degrees": {"C–B–Cl": [122], "Cl–B–Cl": [117]}, "centre's_charge_e": {"intrinsic": 0.2, "Bader": 2.04}, "dipole_moment_D": 2.47, "highest_filled_level_eV": -7.73, "orbital_gap_eV": 5.6, "zero_point_energy_kJ_per_mol": 257.7, "entropy_at_298_K_J_per_mol_K": 369, "strongest_harmonic_infrared_bands_[cm⁻¹,km/mol]": [[711, 41], [923, 99], [952, 290], [1271, 331], [1664, 51]], "atoms_Å": "B 0.000 0.000 0.000; C 1.016 -2.226 0.752; C 0.980 -3.403 1.478; C -0.118 -3.688 2.277; C -1.179 -2.796 2.349; C -1.139 -1.619 1.622; C -0.042 -1.310 0.809; H 1.874 -2.005 0.129; H 1.807 -4.099 1.422; H -0.148 -4.610 2.846; H -2.035 -3.019 2.973; H -1.968 -0.924 1.680; Cl 1.368 0.406 -1.018; Cl -1.319 1.154 0.055"}}, {"species": "BCl2", "name": "boron dichloride", "formula": "BCl2", "spin": "doublet", "⟨S²⟩_in_ωB97M-V": 0.752, "starts_relaxed": {"by the learned potential": 8, "by DFT, until clearly higher": 3}, "in_PBE0-D3(BJ)": {"bonds_to_the_centre": [{"ligand": "Cl", "count": 2, "distances_Å": {"B–Cl": 1.719}, "bond_order": 1.35, "relaxed_force_constant_N_per_m": 373, "ligand's_intrinsic_charge_e": -0.01}], "angles_degrees": {"Cl–B–Cl": [125]}, "centre's_charge_e": {"intrinsic": 0.02, "Bader": 1.42}, "centre's_intrinsic_spin_population": 0.88, "dipole_moment_D": 0.28, "highest_filled_level_eV": -6.45, "orbital_gap_eV": 4.4, "zero_point_energy_kJ_per_mol": 11.9, "entropy_at_298_K_J_per_mol_K": 270, "strongest_harmonic_infrared_bands_[cm⁻¹,km/mol]": [[282, 1], [703, 19], [1008, 388]], "atoms_Å": "B 0.000 0.000 0.000; Cl -1.614 -0.338 0.486; Cl 0.955 -0.980 -1.041"}}, {"species": "Ph", "name": "phenyl radical", "formula": "C6H5", "smiles": "[c]1ccccc1", "spin": "doublet", "⟨S²⟩_in_ωB97M-V": 0.759}], "run_times": ["search over shapes, conformers and spins, with the learned potential OrbMol-v2, 3 runs (3 to 14 atoms): 9 to 55 s each on 4 vCPUs (AMD EPYC, Intel Xeon).", "PBE0-D3(BJ) relaxations and vibrations, in the DFT code (14 atoms): 98 s on 8 vCPUs (AMD EPYC).", "single points in four functionals, with PBE0's charges and bond orders, in the DFT code (14 atoms): 80 s on 8 vCPUs (AMD EPYC).", "PBE0-D3(BJ) relaxations and vibrations, in the DFT code, 2 runs (3 to 11 atoms): 28 to 58 s each on 4 vCPUs (AMD EPYC, Intel Xeon).", "single points in four functionals, with PBE0's charges and bond orders, in the DFT code, 2 runs (3 to 11 atoms): 13 to 41 s each on 4 vCPUs (AMD EPYC).", "CCSD(T) in a triple-zeta basis, and MP2 in a quadruple-zeta one, in the DFT code, 2 runs (11 to 14 atoms): 76 to 204 s each on 16 vCPUs (AMD EPYC).", "CCSD(T) in a triple-zeta basis, and MP2 in a quadruple-zeta one, in the DFT code (3 atoms): 8 s on 4 vCPUs (AMD EPYC).", "PBE0-D3(BJ) single points of the two unrelaxed fragments, in the DFT code (3 atoms): 8 s on 4 vCPUs (AMD EPYC)."]}